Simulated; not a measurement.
{"formula": "ZnInGaSe2S2", "space_group": "C2", "property": "Pockels effect", "method": {"name": "r²SCAN perturbation theory for χ⁽²⁾, the Raman tensors, the Born charges and the vibrations at Γ, in a clamped cell at 0 K and at low optical frequency", "program": "The DFT code, with our own scripts for combining those by Veithen, Gonze and Ghosez's formula", "known_error": "In our tests on ten bulk crystals with gaps over 1.5 eV in r²SCAN, a main entry was typically 16% from the measured one and 0.6 to 1.3 times it, but three or four times off against films of AlN and GaN, and other entries were rougher."}, "notes": ["r is in Voigt's notation, with x along a, y along b and z normal to both. Symmetry gives the entries that aren't listed, and all change sign in the inverted crystal.", "Each largest value is over all polarisations of the light and directions of the field. The field's sense, which isn't given, is the one that makes r positive, and its parts' signs follow that.", "A field E changes the refractive index n by −n³rE/2.", "The electrons' and the ions' parts are given for the six largest entries only.", "The remaining notes are on the crystal's structure and ground state.", "The gap in r²SCAN is typically 20 to 30% too narrow, by our tests."], "structure": {"cell": {"a": 7.875, "b": 10.731, "c": 5.643, "beta": 134.23}, "sites": [["Zn", "2a", 0, 0, 0], ["In", "2a", 0, 0.5042, 0], ["Ga", "2b", 0, 0.7602, 0.5], ["Se", "4c", 0.2279, 0.1433, 0.4767], ["S", "4c", 0.2326, 0.8715, 0.9844]], "relaxed_in": "r²SCAN", "starting_structure": "a calculated one from the Open Quantum Materials Database"}, "values": {"largest_r_pm_per_V": 3.97, "largest_n3r_pm_per_V": 59.6, "largest_n3r_over_the_permittivity_along_the_field_pm_per_V": 6.15, "of_the_largest_r": {"light_polarised": "at θ = 38° from z and φ = 93° from x", "field": "at θ = 29° from z and φ = 94° from x", "electrons_part_pm_per_V": 3.03, "ions_part_pm_per_V": 0.94, "clamped_permittivity_along_the_field": 9.69, "vibrations_that_give_most": [{"frequency_cm-1": 94, "part_pm_per_V": 0.8, "kinetic_energy": "30% on In, 29% on S, 27% on Ga and 12% on Se"}, {"frequency_cm-1": 210, "part_pm_per_V": -0.37, "kinetic_energy": "60% on Se and 35% on In"}]}, "r_pm_per_V": {"r43": -3.6, "r61": 3.3, "r32": -3.18, "r12": 3.08, "r63": 0.28, "r52": 0.27, "r22": 0.27, "r41": 0.27}, "electrons_parts_pm_per_V": {"r43": -2.68, "r61": 2.78, "r32": -2.64, "r12": 2.82, "r63": 0.41, "r52": 0.4}, "ions_parts_pm_per_V": {"r43": -0.92, "r61": 0.52, "r32": -0.53, "r12": 0.26, "r63": -0.14, "r52": -0.13}, "refractive_indices_for_light_polarised": {"at θ = 85° from z and φ = 180° from x": 2.436, "along b": 2.455, "at θ = 5° from z and φ = 0° from x": 2.473}}, "ground_state": {"method": "r²SCAN", "program": "dft", "energy_above_hull_meV_per_atom": 18, "magnetic_order": "none"}, "notes_on_the_results": {"notes": ["The electrons' response keeps r²SCAN's own gap, which is about 2.0 eV on its k-mesh, though a mesh can miss the band edges. The cell is clamped, as above its acoustic resonances, so the part that a piezoelectric strain adds is left out.", "The product n³r is largest for about the same light and field as r.", "The ratio of n³r to the clamped permittivity along the field is largest for about the same light and field as r."]}, "run_times": {"this_property": ["r²SCAN DFPT Raman tensors and χ⁽²⁾ with their ground state (7 atoms, 4×4×4 k-mesh, 360-point k-mesh for the density and further k-points of its own for the field's response): 9.8 min on 16 vCPUs (Intel Xeon).", "r²SCAN DFPT Γ-point phonons, permittivity and Born charges with their ground state (7 atoms, 96 k-points, further k-points of its own for the field's response): 63 s on 16 vCPUs (Intel Xeon).", "Together these used 2.9 vCPU-hours."]}}